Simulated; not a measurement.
{"formula": "MgCd4Te5", "space_group": "R3m", "property": "point defect", "of": {"defect": "Mg vacancy"}, "method": {"name": "r²SCAN+rVV10 supercell at one k-point, searched from several starting structures in PBEsol, corrected for its size, and set against HSE06's band edges", "program": "VASP 6.6.1, with our DFT code for the band edges and the permittivity, and pydefect 0.10.1 for the correction", "known_error": "This sort of defect wasn't checked systematically, but donors' levels deeper than 0.1 eV were 0.4 eV from measured ones on average, and anion vacancies' 0.6 eV, and localised holes were up to 0.8 eV too deep; formation energies were 0.5 eV off for Schottky and Frenkel pairs, nearly all in halides, and a like calculation of neutral oxygen vacancies was 0.8 eV off."}, "notes": ["Charges from +2 to −2 were calculated, in a supercell of 70 atoms whose images lie 12.2 Å apart. There, at one mean-value k-point, away from Γ, VASP relaxed 27 defect structures with PBEsol, and then, with r²SCAN+rVV10, the best at each charge that the defect held. A relaxation stops, often at its first step in the second functional, once it is predicted to gain under 4 meV more in the first or 8 meV in the second, and that gain is counted. One that runs out of steps may have up to 50 meV left. The size correction (after Kumagai and Oba) uses a static permittivity of 9.6 to 9.8 by axis.", "At a charge of 0 or above, the vacancy's holes can bond the anions around it in many ways. So further starting structures brought those anions together, or moved one towards the empty site. The most promising new structures, if any, were also relaxed in r²SCAN+rVV10, and count where it finds them clearly lower. A still lower one isn't ruled out.", "The remaining notes are on the crystal's structure and ground state.", "The gap in r²SCAN+rVV10 is typically 20 to 30% too narrow, by our tests.", "With spin–orbit coupling a gap in r²SCAN+rVV10 is usually too narrow, so it needn't be nearer the real one than the gap without."], "caution": "Some of these results are doubtful; see the notes after them.", "structure": {"cell": {"a": 4.601, "c": 56.287}, "sites": [["Mg", "3a", 0, 0, 0], ["Cd", "3a", 0, 0, 0.1998], ["Cd", "3a", 0, 0, 0.3991], ["Cd", "3a", 0, 0, 0.6001], ["Cd", "3a", 0, 0, 0.7995], ["Te", "3a", 0, 0, 0.1496], ["Te", "3a", 0, 0, 0.3488], ["Te", "3a", 0, 0, 0.5499], ["Te", "3a", 0, 0, 0.7493], ["Te", "3a", 0, 0, 0.9504]], "relaxed_in": "r²SCAN+rVV10", "starting_structure": "a calculated one from the Alexandria database"}, "values": {"host_band_gap_eV": 1.78, "stable_charges": [2, -1, -2], "transition_levels": [{"charges": "+2/-1", "above_valence_band_eV": null, "below_conduction_band_eV": null}, {"charges": "-1/-2", "above_valence_band_eV": 0.8, "below_conduction_band_eV": 0.98, "kind": "hole localised at the defect"}], "formation_energy_with_fermi_level_at_valence_band_top_eV": {"+2": 1.67, "+1": 2.72, "0": 2.21, "-1": 2.3, "-2": 3.1}, "formation_energy_with_fermi_level_in_mid_gap_eV": 1.31, "growth_for_these_energies": {"favours_the_defect": "most", "chemical_potentials_from_elements_at_0_K_eV": {"Mg": -1.97}, "in_equilibrium_with": ["solid MgTe from the Materials Project", "solid MgTe₂ from the Materials Project"]}, "opposite_growth": {"chemical_potentials_from_elements_at_0_K_eV": {"Mg": -1.02}, "in_equilibrium_with": ["elemental Cd", "solid CdTe from the Materials Project", "solid MgTe from the Materials Project"], "adds_to_formation_energy_eV": 0.95}, "unpaired_electrons": {"+2": 0, "-1": 1, "-2": 0}, "capture_of_a_carrier": {"charge_before": -1, "captures": "electron", "zero_phonon_line_eV": 0.98, "relaxation_energy_eV": 0.44, "mean_phonon_energy_meV": 19, "huang_rhys_factor": 22.9, "classical_barrier_to_nonradiative_capture_eV": 0.16, "emission_peak_if_radiative_eV": 0.54, "emission_width_at_300_K_eV": 0.36}}, "ground_state": {"method": "r²SCAN+rVV10", "program": "our DFT code", "energy_above_hull_meV_per_atom": 1, "magnetic_order": "none"}, "notes_on_the_results": {"notes": ["Aligned by the mean electrostatic potential, HSE06's valence-band top lies 0.23 eV below r²SCAN+rVV10's, and its conduction-band bottom 0.16 eV above r²SCAN+rVV10's, whose gap is 1.39 eV with the supercell's settings. These values leave out spin–orbit coupling, which narrows the ground state's gap by 0.26 eV. Unless it is said below, a deep level stays put while those edges move, so its depth changes by that edge's shift.", "The level (+2/−1) isn't settled, since if the localised hole comes out too deep, it comes out too near the valence band. The crossing (+2/−2) doesn't depend on that, and lies 0.36 eV above the valence-band top. At the level (−1/−2) the hole is localised on a single Te (one with 1 Cd and 2 Mg neighbours). Its energy is taken from the orbital that it empties, in the distorted cell with that orbital filled, since r²SCAN would spread it out, and moves with the valence-band top from r²SCAN to HSE06.", "At a charge of −2, its 4 nearest Te (at first 2.79 Å away) move about 0.2 Å inwards. At a charge of +2, one Te atom nearby moves 3.4 Å, into the empty site, and then has 3 Te at 2.95 to 2.99 Å. At a charge of −1 the defect has the localised hole. 70% of its orbital is on one Te. The Te's 2 bonds to Mg, of 2.74 Å, lengthen by 0.10 Å, and its bond to Cd, of 2.75 Å, lengthens by 0.10 Å. The Te moves 0.44 Å relative to those neighbours.", "At a charge of 0 it or the atoms near it can rearrange, but the best such structure that was found misses being stable by 0.12 eV where it comes nearest: its 4 nearest Te (at first 2.79 Å away) move by 0.1 to 0.7 Å inwards, and two Te have formed a bond of 2.85 Å.", "These energies put the crystal 1 meV per atom above its competing phases of other formulas, which is within the functional's error, so it is taken as level with them, which narrows the chemical potentials' range or fixes them.", "At a charge of −1 the defect can capture an electron from the conduction-band bottom, which frees 0.98 eV. The atoms then move, by 7.1 amu^½ Å in mass-weighted distance, and give 0.44 eV to phonons, so the emission peaks at 0.54 eV. Of that relaxation, 0.09 eV is the correction for the cell's size, mostly for the ions' polarisation beyond it. The motion and its forces are only those within the cell. By the forces that set off that motion, the phonons' mean energy is 19 meV, and so the Huang–Rhys factor is 23. That makes the band 0.22 eV wide at half its height in the cold, and 0.36 eV at 300 K. The two states' parabolas cross 0.16 eV up, which is the classical barrier to capture without light. Any error in HSE06's gap passes into these energies. Stiff modes rule the phonons' mean energy, so the Huang–Rhys factor is a lower bound. In our tests in GaN, this method's emission peaks were 0.15 to 0.9 eV too low.", "These numbers aren't settled, and are only for information. Counted from the valence-band top, the runs put the level (+2/−1) at 0.21 eV.", "With the Fermi level less than 0.23 eV below the conduction-band bottom its energy is below zero, so it would form until it had pushed the Fermi level back.", "At a charge of +2 it has in effect become Te on Mg's site beside a vacancy of Te. No barrier to that change was calculated, so a plain vacancy may persist, with other levels. Only the nearest neighbours are listed, so longer bonds may be left out."]}, "run_times": {"this_property": ["Our DFT code, r²SCAN single point, 2 runs (10 atoms): 10 s (25 k-points) and 19 s (128 k-points) on 4 vCPUs (AMD EPYC).", "Our DFT code, r²SCAN single point with band energies, 3 runs (10 atoms): from 15 s (25 k-points, bands at 7 k-points) to 30 s (64 k-points, bands at 4 k-points) on 4 vCPUs, summing to 71 s.", "Our DFT code, HSE06 single point (10 atoms, 49 k-points): 62 s on 16 vCPUs (AMD EPYC).", "Our DFT code, r²SCAN DFPT Γ-point phonons, permittivity and Born charges with their ground state (10 atoms, 100 k-points, further k-points of its own for the field's response): 2.1 min on 16 vCPUs (AMD EPYC).", "pydefect, finite-size charge corrections, 29 runs: 2 to 5 s each on 4 vCPUs (AMD EPYC), summing to 71 s.", "Its runs, timed or not, include those on the perfect crystal, and any on an element, but not those behind its hull of competing phases."]}}